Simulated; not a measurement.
{"formula": "Pd8Ga2Al", "space_group": "C2/m", "property": "electric field gradients and quadrupole couplings", "method": {"name": "r²SCAN", "program": "our DFT code", "known_error": "In our tests on 74 crystals, 83 quadrupole couplings of various elements lay typically 10% from the measured ones, and within 25% four times in five, though small ones can be far off."}, "notes": ["The gradients are for atoms at rest. Vzz is the tensor's principal value of largest size. A coupling is the size of eQVzz/h, for the isotope's tabulated quadrupole moment Q (Stone, IAEA, INDC(NDS)-0833, 2021). A site's number counts its element's sites in the structure's order."], "caution": "Some of these results are doubtful; see the notes after them.", "structure": {"cell": {"a": 13.739, "b": 4.089, "c": 6.076, "beta": 108.33}, "sites": [["Pd", "4i", 0.0987, 0, 0.4623], ["Pd", "4i", 0.1717, 0, 0.9366], ["Pd", "4i", 0.3335, 0, 0.761], ["Pd", "4i", 0.4667, 0, 0.2449], ["Ga", "4i", 0.2956, 0, 0.3309], ["Al", "2a", 0, 0, 0]], "relaxed_in": "r²SCAN", "starting_structure": "a calculated one from the Alexandria database"}, "values": {"sites": {"Pd1": {"Vzz_1e21_V_per_m2": 1.26, "asymmetry": 0.2, "isotope": "105Pd", "quadrupole_coupling_size_MHz": 20.1, "highest_NQR_line_MHz": 5.98}, "Pd2": {"Vzz_1e21_V_per_m2": -1.86, "asymmetry": 0.41, "isotope": "105Pd", "quadrupole_coupling_size_MHz": 29.7, "highest_NQR_line_MHz": 8.62}, "Pd3": {"Vzz_1e21_V_per_m2": -3.55, "asymmetry": 0.93, "isotope": "105Pd", "quadrupole_coupling_size_MHz": 56.6, "highest_NQR_line_MHz": 15.1}, "Pd4": {"Vzz_1e21_V_per_m2": 4.82, "asymmetry": 0.29, "isotope": "105Pd", "quadrupole_coupling_size_MHz": 76.9, "highest_NQR_line_MHz": 22.7}, "Ga": {"Vzz_1e21_V_per_m2": 3.72, "asymmetry": 0.86, "isotope": "69Ga", "quadrupole_coupling_size_MHz": 15.4, "highest_NQR_line_MHz": 8.58}, "Al": {"Vzz_1e21_V_per_m2": -1.57, "asymmetry": 0.07, "Vzz_axis": "at 23° to its shortest bond (to Pd)", "isotope": "27Al", "quadrupole_coupling_size_MHz": 5.55, "highest_NQR_line_MHz": 1.66}}}, "ground_state": {"method": "r²SCAN", "program": "our DFT code", "energy_above_hull_meV_per_atom": 44, "magnetic_order": "none"}, "notes_on_the_results": {"notes": ["By Löwdin's projections, Al's p orbital along the axis of Vzz holds 0.73 electrons, and the two across it 0.69 each on average. These counts move charge from anions to cations, so they compare only between sites with like neighbours, and to about 0.03 electron. In our tests an imbalance of under 0.2 electron followed the gradient poorly.", "The gradient at Pd1, Pd2, Pd3 and Pd4 is what is left of large parts that cancel. In our repeats of gradients over 0.3 × 10²¹ V/m² that passed our other checks, our DFT code's and VASP's sizes differed by over a quarter at 3 of 36 sites of Pd and 12 of 55 of Pt.", "At Pd1, Pd2, Pd3, Pd4 and Ga, a coarser mesh of k-points may change the gradient by up to a quarter, or by 0.04 × 10²¹ V/m² where it is small.", "Where the asymmetry is near 1, Vzz's sign and axis say little."]}, "run_times": {"this_property": ["Our DFT code, r²SCAN single point with electric field gradients, 2 runs (11 atoms): 17 s (576 k-points) and 51 s (1,296 k-points) on 16 vCPUs (Intel Xeon).", "Our DFT code, r²SCAN single point (11 atoms, 576 k-points): 16 s on 16 vCPUs (AMD EPYC).", "Together these used 22 vCPU-minutes."]}}